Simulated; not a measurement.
{"formula": "Nb5Si3", "space_group": "I4/mcm", "property": "thermal expansion", "method": {"name": "the quasi-harmonic approximation to first order (Grüneisen's relation), by finite displacements in r²SCAN", "program": "The DFT code for the forces and stresses, with our own scripts for the phonons and their sums", "known_error": "In our test of r²SCAN on 24 metals, mostly elements, the mean coefficient near 300 K was typically 10% from the measured one, and nine in ten were within 27%, while along an axis r²SCAN and PBEsol differed by up to 7 × 10⁻⁶/K in seven metals, and by 17 in a layered one."}, "notes": ["The phonons are frozen waves at one special wavevector, in a supercell of 32 atoms, with the crystal pulled and pushed by up to 0.8%.", "The modes and the stiffness are kept as at 0 K, so above 300 K a real crystal's coefficient usually rises further than these do.", "The full quasi-harmonic approximation, which lets the crystal soften as it swells and here, as a simplification, takes each frequency as a straight line in the strain, is no surer than the first order.", "In our test, a finer set of wavevectors typically moved the Grüneisen parameter of a group of modes by under 0.1, but by up to 0.4, and its mean frequency by up to 6%.", "The listed modes are at the volume of 0 K, and their Grüneisen parameters are for pressure from all sides. A single mode's is less sure than a group's, above all at a low frequency.", "In a metal the axes are much less sure than their mean.", "Left out are defects, melting and other changes of phase, and any anharmonicity beyond the modes' shift with strain.", "A mean coefficient is over the directions, and at one temperature unless a range is named. The bulk moduli are Reuss's bound. Those at 0 and 300 K are the static lattice's at those temperatures' volumes, so they have only the softening that comes from swelling. The modes are grouped by frequency, and their Grüneisen parameters are weighted by heat capacity. Those, the thermal pressures and any compliances are at the volume of 0 K with zero-point motion, and the mean coefficient is the thermal pressure over three times the modulus there.", "Wavevectors q are in the reciprocal axes of the conventional cell."], "caution": "The crystal's structure or ground state is in some doubt; see the notes after the results.", "values": {"mean_linear_expansion_at_300_K_1e-6_per_K": 5.9, "expansion_by_axis_at_300_K_1e-6_per_K": {"a": 5.8, "b": 5.8, "c": 6.2}, "thermal_pressure_by_axis_at_300_K_MPa_per_K": {"a": 3.6, "b": 3.6, "c": 3.5}, "compliances_at_0_K_per_TPa": {"S11 + S12": 2.44, "S13": -0.85, "S33": 3.5}, "mean_linear_expansion_by_temperature_1e-6_per_K": {"100 K": 2.9, "200 K": 5.1, "300 K": 5.9, "400 K": 6.3, "500 K": 6.5, "700 K": 6.6, "1000 K": 6.8, "1300 K": 6.9}, "mean_linear_expansion_from_300_to_1000_K_1e-6_per_K": 6.5, "fully_quasi_harmonic_expansion_at_300_K_1e-6_per_K": 6.1, "electrons_part_of_expansion_1e-6_per_K": 0.1, "mean_gruneisen_parameter_at_300_K": 1.58, "mean_frequency_by_third_of_the_modes_cm-1": {"lowest": 154, "middle": 218, "highest": 385}, "gruneisen_parameter_by_third_of_the_modes": {"lowest": 1.6, "middle": 1.7, "highest": 1.5}, "part_of_mean_expansion_by_third_of_the_modes_1e-6_per_K": {"lowest": 2.1, "middle": 2.2, "highest": 1.6}, "thermal_pressure_at_300_K_MPa_per_K": 3.6, "zero_point_swelling_percent_of_volume": 0.36, "volume_at_300_K_Å3_per_atom": 16.22, "density_at_300_K_g_per_cm3": 7.02, "static_bulk_modulus_GPa": 204, "bulk_modulus_at_0_K_GPa": 201, "bulk_modulus_at_300_K_GPa": 199, "heat_capacity_at_constant_pressure_at_300_K_J_per_K_mol_atoms": 22.3, "specific_heat_at_300_K_J_per_g_K": 0.325, "electrons_part_of_heat_capacity_J_per_K_mol_atoms": 0.3, "calculated_wavevectors": [{"at": "q = (1/2, 1/2, 0)", "modes_as_cm-1_and_gruneisen_parameter": [[126, 1.7], [126, 1.2], [132, 1.2], [135, 1.2], [139, 1.8], [147, 1.3], [148, 1.6], [149, 1.4], [162, 1.6], [162, 1.3], [164, 2.0], [168, 1.5], [172, 1.72], [176, 1.56], [179, 1.72], [182, 1.8], [183, 1.67], [185, 1.71], [186, 2.13], [189, 1.58], [192, 1.33], [195, 1.49], [197, 1.68], [198, 1.52], [202, 1.68], [219, 1.82], [219, 1.95], [234, 2.04], [250, 1.48], [251, 1.43], [293, 1.78], [299, 1.8], [339, 1.87], [340, 1.85], [343, 1.78], [346, 1.81], [349, 1.28], [350, 1.28], [358, 1.35], [361, 1.35], [382, 1.38], [385, 1.43], [407, 1.42], [411, 1.36], [420, 1.4], [422, 1.4], [473, 1.42], [475, 1.42]]}]}, "measured": ["Measured: density 7.15 g/cm³ (β, W5Si3 type).", "Measured: density 7.16 g/cm³.", "Measured: density 7.2 g/cm³ (α).", "Measured: heat capacity 181.4 J/(mol K) (298.15 K).", "Measured: heat capacity 43.349 cal/(mol K), or 22.672 J/(K·mol of atoms) (298 K).", "Measured: linear thermal expansion coefficient 7.3 10⁻⁶/K.", "Measured: linear thermal expansion coefficient 4.6 10⁻⁶/K (β, tetragonal, along c).", "Measured: linear thermal expansion coefficient 8.82 10⁻⁶/K.", "Measured: linear thermal expansion coefficient 4.6 10⁻⁶/K (along c, 293 to 923 K).", "Measured: volume 16.03 Å³/atom (diffraction).", "Measured: volume 15.91 Å³/atom (diffraction)."], "structure": {"cell": {"a": 6.586, "c": 11.882}, "sites": [["Nb", "4c", 0, 0, 0], ["Nb", "16l", 0.1665, 0.6665, 0.1487], ["Si", "4a", 0, 0, 0.25], ["Si", "8h", 0.3713, 0.8713, 0]], "relaxed_in": "r²SCAN", "starting_structure": "a measured one from the Crystallography Open Database"}, "ground_state": {"method": "r²SCAN", "program": "dft", "energy_above_hull_meV_per_atom": 0, "magnetic_order": "none"}, "notes_on_the_results": {"notes": ["The wavevectors were chosen by the learned potentials PET-OMAD and PET-MAD, which give 6.7 and 6.4 × 10⁻⁶/K for the mean coefficient, on structures that the potentials relaxed and DFT didn't. In our tests such a set typically missed a denser one's mean coefficient by 1%, and one time in ten by 4%, and an axis by three times as much.", "No mode at these wavevectors has a negative Grüneisen parameter.", "In DFT the crystal has no imaginary mode at the wavevectors that were calculated for these numbers, near the volume that zero-point motion gives it. The electrons are smeared by 0.25 eV, which can hide an instability that comes from states near the Fermi level. The crystal is stable throughout the zone in the learned potentials PET-OMAD, PET-MAD and PET-OMat, on structures that the potentials relaxed and DFT didn't.", "A separate calculation of its harmonic spectrum, by frozen waves, found no imaginary mode at its own wavevectors.", "The remaining notes are on the crystal's structure and ground state.", "Learned potentials relaxed some other structures of this formula and put them higher, and DFT didn't calculate them, so one may still be lower."]}, "run_times": {"this_property": ["The learned potential PET-OMAD, relaxation, and quasi-harmonic phonons in supercells (16-atom unit cell): 94 s on 4 vCPUs (Intel Xeon).", "The learned potential PET-MAD, relaxation, and quasi-harmonic phonons in supercells (16-atom unit cell): 3.0 min on 4 vCPUs (Intel Xeon).", "The learned potential PET-OMat, relaxation, and quasi-harmonic phonons in supercells (16-atom unit cell): 99 s on 4 vCPUs (Intel Xeon).", "r²SCAN single point, 16 runs (16 atoms, 144 k-points): 18 to 25 s each on 4 vCPUs (AMD EPYC), summing to 5.3 min.", "r²SCAN single point, 36 runs (32 atoms, 60 k-points): 33 to 72 s each on 16 vCPUs, summing to 25 min.", "Together these used 7.4 vCPU-hours."]}}